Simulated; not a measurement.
{"property": "core-level binding energies and their shifts (XPS)", "molecule": "WOCl4", "molecule_name": "tetrachlorooxotungsten", "structure_from": "One conformer of a single free molecule, which r²SCAN+rVV10 in our DFT code relaxed from the learned potential OrbMol's. Some such vapours are largely dimers, and some of these compounds may never have been made.", "series": ["Core levels of compounds of W, as free molecules, changing the ligands"], "definition": "A binding energy is the energy that takes one electron out of that atom's core shell, with the other electrons relaxed and the nuclei held, as in the main line of an X-ray photoelectron spectrum (XPS). It counts from the vacuum level. A shift is this line less the other, so that a positive one is a higher binding energy. Its initial-state part is the change in the depth of the shell's Kohn–Sham level without a hole, and its final-state part is the rest, which is negative where the hole is better screened. Satellites, multiplets and vibrations are left out.", "method": "Plane-wave PAW DFT in VASP 6.6.1, in r²SCAN, HSE06, RPBE and PBEsol, all on that one structure, with a cutoff of 450 eV, real-space projectors, Gaussian smearing of 0.05 eV and a cube 15 Å wide, with the Coulomb kernel cut off. The PAW files are W_sv_GW, O and Cl_GW. Each energy is the difference of two self-consistent total energies, with and without the hole (ΔSCF). The hole is spherical and has no spin, and the rest of the core is frozen. The runs have no spin. The electron leaves the molecule. With a hole the bands' fillings are held, with few or no empty bands, so VASP's warnings of too few bands and of their order are expected. The energy is minimised until a step gains under 3 meV, or for at most 40 steps (twice, if those still gain over 30), in PBEsol from the ground state's orbitals, and then in each other functional from the last one's. That aims at the state which grows out of the ground state, though where the hole pulls an empty level down, electrons can drift into it. Charges are Bader's, from critic2, and count the hole's own. They're only a rough guide to a shift, since a hole makes its atom's basin swell, and the border between two atoms of one element moves easily.", "scale": "The calculation gives only differences, so each functional is made to match one measured line of each element, which no shift depends on: W 4f7/2 at 31.4 eV from the Fermi level in tungsten (as given by the X-Ray Data Booklet), with HSE06 made to match r²SCAN on a smaller cell of it; O 1s at 539.9 eV in H2O gas (as given by Ozaki et al., 2016); Cl 2p3/2 at 207.39 eV in HCl gas (as given by Beach, 1985).", "known_errors": "Our lab check was on free molecules. r²SCAN missed 90 measured shifts between two gases or two atoms of one by 0.14 eV on average, or 7% of their mean size (HSE06 by 0.16 eV, RPBE by 0.21 eV and PBEsol by 0.17 eV), and by 0.8 at most, and had the right sign in 86 of the 86 of 0.2 eV or more. That met our own marks. It didn't cover all of this molecule's elements. A transition metal's own line in a compound is less sure: r²SCAN missed 6 measured shifts of Ti, Cr, Fe and Co between gases by 0.45 eV on average, or 18% (HSE06 by 0.30 eV). The scale of W is set in a metallic crystal, and carries over to other materials less well. On such scales r²SCAN's binding energies of gases were off from measurements by -0.1 to +0.1 eV for Sn, -1.2 to -0.3 eV for Ti, -1.1 to -0.3 eV for Cr, +0.3 to +0.4 eV for Fe and +0.2 to +0.9 eV for Co (at most 0.3%), and no other element was tested. A distance between such a line and another element's has that error too, and shifts between like compounds should be surer. On the molecules by which we chose the PAW files, r²SCAN's shifts differed on average from those of all-electron PySCF, whose whole core relaxes, by 0.07 eV for W (1%; 4 molecules; 0.03 eV in the final-state part alone), 0.03 eV for O (2%; 8 molecules; 0.05 eV in the final-state part alone) and 0.09 eV for Cl (3%; 7 molecules; 0.03 eV in the final-state part alone). A line also depends on its structure: bonds 0.02 Å shorter moved one molecule's Hf 4f by 0.22 eV.", "second_code": "PySCF repeated the shifts on the same structures, also with a spherical hole that has no spin, but always in the line's own shell, and with the whole core relaxed. Its r²SCAN has all electrons, scalar relativity (X2C), and Dyall's triple-zeta basis, with its core functions on the hole's atom. That missed 84 of our check's measured shifts by 0.14 eV on average, or 7%, where VASP's r²SCAN missed them by 0.13.", "lines": [{"line": "W 4f7/2", "atom": "W1", "which_is": "W bonded to O and 4 Cl", "atoms_like_it_with_itself": 1, "bond_lengths_ang": {"O": [1.67], "Cl": [2.29, 2.29, 2.29, 2.29]}, "binding_energy_eV": {"r²SCAN": 42.89, "HSE06": 43.18, "RPBE": 42.41, "PBEsol": 42.41}, "shifts": [{"from": "free WF6's W bonded to 6 F", "eV": {"r²SCAN": -2.98, "HSE06": -3.27, "RPBE": -2.77, "PBEsol": -2.77}, "initial-state_part_in_r²SCAN_eV": -1.98, "final-state_part_in_r²SCAN_eV": -1.0}], "that_shift_in_PySCF": {"eV": {"r²SCAN": -2.93}}, "in_r²SCAN": {"bader_charge_without_and_with_the_hole_e": [2.55, 2.27]}}, {"line": "O 1s", "atom": "O2", "which_is": "O bonded to W", "atoms_like_it_with_itself": 1, "bond_lengths_ang": {"W": [1.67]}, "binding_energy_eV": {"r²SCAN": 538.85, "HSE06": 538.93, "RPBE": 538.66, "PBEsol": 538.87}, "shifts": [{"from": "free H2O's O bonded to 2 H", "eV": {"r²SCAN": -1.05, "HSE06": -0.97, "RPBE": -1.24, "PBEsol": -1.03}, "initial-state_part_in_r²SCAN_eV": 2.33, "final-state_part_in_r²SCAN_eV": -3.38}], "that_shift_in_PySCF": {"eV": {"r²SCAN": -1.02}}, "in_r²SCAN": {"bader_charge_without_and_with_the_hole_e": [-0.72, -0.46]}}, {"line": "Cl 2p3/2", "atom": "Cl3", "which_is": "Cl bonded to W", "atoms_like_it_with_itself": 4, "bond_lengths_ang": {"W": [2.29]}, "binding_energy_eV": {"r²SCAN": 206.01, "HSE06": 206.05, "RPBE": 205.9, "PBEsol": 206.02}, "shifts": [{"from": "free HCl's Cl bonded to H", "eV": {"r²SCAN": -1.38, "HSE06": -1.34, "RPBE": -1.49, "PBEsol": -1.37}, "initial-state_part_in_r²SCAN_eV": 0.41, "final-state_part_in_r²SCAN_eV": -1.79}], "that_shift_in_PySCF": {"eV": {"r²SCAN": -1.35}}, "in_r²SCAN": {"bader_charge_without_and_with_the_hole_e": [-0.46, 0.13]}}], "agreement_of_the_functionals": {"shifts_whose_sign_they_agree_on": 3, "shifts_whose_sign_they_disagree_on": 0, "their_mean_span": "0.31 eV, or 17% of the shifts' mean size"}, "structure": {"about": "In Å. The atoms with lines are numbered.", "atoms": ["W1 0.00 0.00 0.00", "O2 1.66 0.21 -0.09", "Cl3 -0.73 1.91 1.02", "Cl -0.77 0.91 -1.95", "Cl -0.31 -1.04 2.01", "Cl -0.35 -2.04 -0.96"]}, "run_times": ["a molecule's ground state and core hole in PySCF, in r²SCAN, 3 runs (6 atoms): 110 to 160 s each on 16 vCPUs (AMD EPYC)."]}